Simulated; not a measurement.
{"formula": "B4C", "space_group": "R-3m", "property": "the gap and the moments in a hybrid functional", "method": {"name": "a hybrid functional, starting from the crystal as relaxed in r²SCAN", "program": "dft", "settings": {"hybrid": "PBE0"}, "run_in": "PBE0", "as_run": ["The DFT code calculated the crystal as relaxed in r²SCAN, with no atom moved, in PBE0, which has 25% exact exchange at every range, with the rest of exchange and correlation from PBE."], "in_general": "Bands and any moments are made self-consistent in the hybrid from the ground state's magnetic order, with atoms held and without spin–orbit coupling. The less a crystal screens, the more exact exchange it needs. In our tests against 125 nonmagnetic solids' measured gaps, HSE06 was mostly nearer where PBE0 gave under 5 eV, which averaged 0.5 too wide. PBE0 was nearer above. Beyond 6.5 eV both fell short. The DFT code gives the levels and the moments, and our own scripts find the band edges among them.", "caveats": ["This is the ideal B₁₂(CCC) structure that was first published. Real boron carbide has mostly B₁₁C icosahedra and C–B–C chains, and a model of that is calculated apart."]}, "notes": ["The DFT code calculated the crystal as relaxed in r²SCAN, with no atom moved, in PBE0, which has 25% exact exchange at every range, with the rest of exchange and correlation from PBE."], "structure": {"cell": {"a": 5.632, "c": 12.076}, "sites": [["B", "18h", 0.1079, 0.8921, 0.3861], ["B", "18h", 0.166, 0.834, 0.1404], ["C", "3a", 0, 0, 0], ["C", "6c", 0, 0, 0.1098]], "relaxed_in": "r²SCAN", "starting_structure": "a calculated one from the Materials Project"}, "values": {"band_gap_by_PBE0_in_eV": 3.25}, "notes_on_the_results": {"notes": ["Band gap (PBE0): 3.25 eV, indirect, from a point near k = (0.33, 0, 0.29) to a point near k = (0.54, 0, 0.17). At their nearest, the two edges' k-points lie 0.28 Å⁻¹ apart. The least direct gap is 3.28 eV, at the zone-boundary point k = (0.5, 0, 0.5). r²SCAN's own gap is 1.79 eV, and its least direct gap is 1.83 eV. Here k is in the reciprocal axes of the conventional cell."]}, "run_times": {"this_calculation": ["PBE0 single point with band energies (15 atoms, 80 k-points, bands at 5 k-points): 35 s on 16 vCPUs (Intel Xeon)."]}}